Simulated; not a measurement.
{"formula": "Tl2Pu2Cl7", "space_group": "Cmmm", "property": "relaxed structure and formation energy", "method": {"name": "r²SCAN+rVV10", "program": "dft", "known_error": "On compounds of Pa to Cm in our tests, with or without rVV10, it missed over 50 measured formation enthalpies by 0.07 to 0.08 eV per atom and 147 volumes by 2.2% on average."}, "notes": ["A learned potential took the relaxation's first steps, and DFT finished it. No distortion of lower symmetry was looked for, except any that an order of spins or orbitals brings, so the crystal may be unstable against one.", "The values with spin–orbit coupling rest on a further run, with no atom moved and the spins started along c. All the others leave it out. With Pa to Cm we haven't tested the coupling's effect on the formation energy against measurement, and it can differ much between functionals and between programs.", "The hull is built from a list of measured and predicted phases of these elements, in the same method. Most of those were relaxed by a learned potential and then loosely by DFT, which in a few left the potential's cell as it was.", "In our tests the cohesive energies of Th to Cm missed by up to 1 eV per atom.", "Without spin–orbit coupling, which lowers free atoms of Tl, Pb, Bi and Po, the cohesive energy is too high.", "The density takes Pu's mass number as 244.", "A label such as Cl1 counts that element's sites, in the structure's order.", "Our list of phases has no other structure of this formula, so none was compared.", "A partly filled 5f shell has several states in r²SCAN, and a calculation can end in one that is up to 0.1 eV per atom above the lowest, with another gap and another ranking of the magnetic orders. In our tests, r²SCAN's volumes for metals with moments on plutonium ran from 6% too small to 10% too large.", "The moments on plutonium are the spins alone, without the orbital moment, which opposes the spin and is usually as large or larger. The real moments on plutonium, and their order, may be quite different, and in many such metals they vanish. With five 5f electrons plutonium's real moment is about 1 μB at most, and with six it is zero, so a larger spin here doesn't mean a larger real moment.", "Plutonium has no stable isotope, so this crystal is radioactive.", "Without a U, r²SCAN+rVV10 can turn an insulating oxide or halide with moments into a metal.", "r²SCAN+rVV10 can give a metal moments that are too large, or that the real one lacks, and can choose the wrong order."], "caution": "Some of these results are doubtful; see the notes after them.", "structure": {"cell": {"a": 8.762, "b": 10.481, "c": 7.08}, "sites": [["Tl", "4g", 0.285, 0, 0], ["Pu", "4j", 0, 0.2215, 0.5], ["Cl", "2c", 0.5, 0, 0.5], ["Cl", "4k", 0, 0, 0.2601], ["Cl", "8m", 0.25, 0.25, 0.2515]], "relaxed_in": "r²SCAN+rVV10", "before_relaxation": {"source": "a calculated one from the Alexandria database", "space_group": "Cmmm", "cell": {"a": 8.906, "b": 10.502, "c": 7.36}, "sites": [["Tl", "4g", 0.2725, 0, 0], ["Pu", "4j", 0, 0.2234, 0.5], ["Cl", "2c", 0.5, 0, 0.5], ["Cl", "4k", 0, 0, 0.2703], ["Cl", "8m", 0.25, 0.25, 0.2612]]}}, "values": {"formation_energy_eV_per_atom": -2.013, "energy_above_hull_meV_per_atom": 51, "cohesive_energy_eV_per_atom": 3.95, "band_gap_eV": 0.0, "states_at_fermi_level_per_eV_per_atom": 0.68, "unenhanced_sommerfeld_coefficient_mJ_per_K2_per_mol_of_atoms": 1.61, "density_g_per_cm3": 5.85, "volume_Å3_per_atom": 29.56, "magnetic_order": "ferromagnetic", "kind_of_order_is_decided_in_this_method": false, "net_moment_μB_per_formula_unit": 11.0, "formation_energy_with_spin_orbit_eV_per_atom": -1.94, "band_gap_with_spin_orbit_eV": 0.0, "states_at_fermi_level_with_spin_orbit_per_eV_per_atom": 0.8, "dimensions_of_bonding": 3, "is_polar": false, "nearest_neighbours_Å": {"Pu–Cl": 2.83, "Tl–Cl": 3.1}, "neighbours": {"Tl": "6 Cl (2 at 3.10 and 4 at 3.18 Å) and 1 Tl at 3.77 Å", "Pu": "7 Cl (4 at 2.83, 2 at 2.88 and 1 at 2.92 Å)", "Cl1": "2 Pu at 2.92 Å (180° apart)", "Cl2": "2 Pu at 2.88 Å and 2 Tl at 3.10 Å", "Cl3": "2 Pu at 2.83 Å (103° apart) and 2 Tl at 3.18 Å"}, "lowest_mixture_of_other_formulas": [{"formula": "PuCl3", "space_group": "P6_3/m", "share_of_atoms": 0.545, "formation_energy_eV_per_atom": -2.514, "structure_is_from": "the Materials Project"}, {"formula": "Tl2PuCl5", "space_group": "Pnma", "share_of_atoms": 0.364, "formation_energy_eV_per_atom": -1.904, "structure_is_from": "Alexandria"}, {"formula": "Tl", "share_of_atoms": 0.091}], "energy_above_that_mixture_meV_per_atom": 51}, "notes_on_the_results": {"notes": ["The states at the Fermi level are averaged over about 0.1 eV. Its bands overlap so little that this average may be what gives it most of them, so they and the Sommerfeld coefficient are only rough.", "Through its 6 Cl, Tl shares edges with 3 Tl and 4 Pu, and corners with 4 Pu. Through its 7 Cl, Pu shares edges with 4 Tl and 3 Pu, and corners with 4 Tl and 1 Pu.", "The formation energy is relative to hcp Tl, distorted δ-Pu (not its usual form, antiferromagnetic in r²SCAN+rVV10, unlike the real metal) and Cl₂ molecules.", "The magnetic order is undecided, since the lowest states are too close to rank with confidence.", "Any gap is under 0.05 eV, as the valence and conduction bands touch or nearly do. DFT can miss strong correlation in the 5f bands of plutonium, so the real states at the Fermi level may be quite different."]}, "run_times": {"relaxation_and_ground_state": ["The learned potential PET-OMat, first guess at the structure, which DFT may not use (11 atoms): 7 s on 4 vCPUs (AMD EPYC).", "r²SCAN+rVV10 single point (11 atoms, 32 k-points, spin-polarised): 76 s on 4 vCPUs (Intel Xeon).", "r²SCAN+rVV10 single point, 16 runs (spin-polarised, light settings): from 21 s (22 atoms, 48 k-points) to 3.7 min (44 atoms, 24 k-points) on 16 vCPUs, summing to 13 min.", "r²SCAN+rVV10 relaxation, 3 runs (spin-polarised): from 2.2 min (11 atoms, 288 k-points, 2 steps) to 4.6 min (11 atoms, 144 k-points, 10 steps) on 16 vCPUs (Intel Xeon), summing to 9.2 min.", "r²SCAN+rVV10 single point with band energies, 2 runs (11 atoms, 288 k-points, spin-polarised): 63 s (bands at 11 k-points) and 94 s (bands at 141 k-points) on 16 vCPUs (Intel Xeon).", "r²SCAN+rVV10 single point with density of states (11 atoms, 64 k-points, 512-point k-mesh for the density of states, spin-polarised): 50 s on 16 vCPUs (Intel Xeon).", "r²SCAN+rVV10+SOC single point with density of states (11 atoms, 64 k-points, 512-point k-mesh for the density of states): 5.1 min on 16 vCPUs (Intel Xeon).", "Together these used 8.3 vCPU-hours."]}}